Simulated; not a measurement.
{"formula": "Mg6Bi2AsN", "space_group": "Fm-3m", "property": "dielectric response", "method": {"name": "r²SCAN perturbation theory, at 0 K", "program": "dft", "known_error": "In our tests against measurements, in r²SCAN, electronic permittivities of main-group and closed-shell compounds were typically 4% too high (65 crystals)."}, "notes": ["In our tests on crystals that have gaps under 1.5 eV and no Pb or Bi, the electronic permittivity was up to 40% off.", "The indices and the reflectance, at normal incidence, hold well below the gap and above the vibrations, and the polarisability is by Clausius and Mossotti's relation.", "Tensors have x along a and y in the plane of a and b, and a Born tensor is that of the atom at its site's listed position, with a row for each direction of the field.", "The listed frequencies are harmonic, at Γ and transverse, with each degenerate set given once, and a negative one is imaginary. Stability away from Γ wasn't calculated.", "The remaining notes are on the crystal's structure and ground state.", "The ground state's two gaps alone don't show whether spin–orbit coupling has inverted the bands.", "Without spin–orbit coupling, the gap in r²SCAN of a compound of Pb, Bi or Po can be far wider than the real one, as it is in PbTe and Bi₂Te₃.", "With spin–orbit coupling a gap in r²SCAN is usually too narrow, unless the bands are inverted, so it needn't be nearer the real one than the gap without."], "caution": "Some of these results are doubtful; see the notes after them.", "values": {"static_permittivity": null, "electronic_permittivity": 15.6, "ionic_permittivity": null, "refractive_index": 3.95, "principal_refractive_indices": [3.95, 3.95, 3.95], "birefringence": 0.0, "reflectance_below_the_gap": 0.355, "electronic_polarisability_Å3_per_formula_unit": 40.7, "static_permittivity_tensor": null, "electronic_permittivity_tensor": [[15.6, 0, 0], [0, 15.6, 0], [0, 0, 15.6]], "born_charges_e": [{"site": "Mg", "mean": 2.7, "tensor": [[1.85, 0, 0], [0, 3.12, 0], [0, 0, 3.12]]}, {"site": "Bi", "mean": -3.96}, {"site": "As", "mean": -3.2}, {"site": "N", "mean": -5.07}], "infrared_active_frequencies_cm-1": [93, 136, 323, 490], "permittivity_that_each_adds": null, "other_optical_frequencies_cm-1": [-69, 78, 103, 180, 310, 420], "highest_polar_longitudinal_frequency_cm-1": 526}, "structure": {"cell": {"a": 9.37}, "sites": [["Mg", "24e", 0.273, 0, 0], ["Bi", "8c", 0.25, 0.25, 0.25], ["As", "4a", 0, 0, 0], ["N", "4b", 0.5, 0.5, 0.5]], "relaxed_in": "r²SCAN", "starting_structure": "a calculated one from the Alexandria database"}, "ground_state": {"method": "r²SCAN", "program": "dft", "energy_above_hull_meV_per_atom": 65, "magnetic_order": "none"}, "notes_on_the_results": {"notes": ["The least direct gap is only 0.70 eV in r²SCAN, whose gaps are usually too narrow, and spin–orbit coupling is left out, so the electronic permittivity and the figures that follow from it may be far off.", "The static permittivity is too unsure to count as a result. A vibration at Γ is imaginary, at 69i cm⁻¹, so in r²SCAN the crystal would distort, unless zero-point motion or heat holds it. The ions' response holds only at a minimum. Moving the atoms along the vibration at 69i cm⁻¹ would lower the space group to I4/m, R-3 or C2/m, or further, depending on how its components are combined. As calculated, the static permittivity would be 53.9.", "The lowest optical vibration's kinetic energy is 100% Mg, and the highest one's 75% N and 25% Mg.", "Spin–orbit coupling more than halves the gap in r²SCAN, so these values, which leave it out, may be far off.", "The structure's symmetry forbids piezoelectricity."]}, "run_times": {"this_property": ["r²SCAN DFPT Γ-point phonons, permittivity and Born charges with their ground state (10 atoms, 6×6×6 k-mesh, further k-points of its own for the field's response): 71 s on 16 vCPUs (Intel Xeon)."]}}